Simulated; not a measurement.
{"formula": "Nb5VRh2", "space_group": "P-4m2", "property": "orbital make-up of the electronic states", "method": {"name": "r²SCAN, with Löwdin's projections of the states", "program": "our DFT code", "known_error": "In our tests on 61 crystals, our DFT code and VASP agreed within 0.05 eV on a centre and 1 point on a share nine times in ten, but another choice of orbitals often changes a share by 10 to 60% of itself, and typically moves a centre by 0.1 eV, or by 0.3 for an early metal's d and 0.7 for a metal's p."}, "notes": ["Our DFT code projects the states on free atoms' orbitals, made orthogonal by Löwdin's method, and our own script averages over energy, so counts and shares are approximate.", "A shell's centre is the mean energy of the middle 80% of its filled states, over all its element's atoms, and its marks are the means around their 10% and 90% points. Its count includes its share of the bonds, so a formally empty shell has one too.", "Energies are from the Fermi level, and states are counted down to −12 eV, or −17 for Nb 4d and V 3d. A shell may have gaps between its marks, so its centre is a mean and needn't be a level. Weight in a distant band can pull a mark far out, and the centre too.", "Densities of states are of both spins, and are converged to about 5%, except beside narrow peaks and in dips. Those at the Fermi level are averaged over about 0.1 eV, so beside a steep edge they take in its tail.", "The rest of the states lies in shells that aren't named, such as most elements' outer s, or in no orbital, as between the atoms. Most metals' empty p shells aren't projected on, so their neighbours' counts and shares take in part of that weight.", "The remaining notes are on the crystal's structure and ground state.", "r²SCAN can give a metal moments that are too large, or that the real one lacks, and can choose the wrong order."], "caution": "The crystal's structure or ground state is in some doubt; see the notes after the results.", "values": {"filled_shells": {"Nb 4d": {"electrons_per_atom": 4.2, "centre_eV": -2.28, "lower_mark_eV": -4.3, "upper_mark_eV": -0.6}, "V 3d": {"electrons_per_atom": 3.8, "centre_eV": -1.51, "lower_mark_eV": -3.7, "upper_mark_eV": -0.3}, "Rh 4d": {"electrons_per_atom": 8.1, "centre_eV": -3.27, "lower_mark_eV": -4.4, "upper_mark_eV": -1.4}}, "states_at_the_fermi_level_per_eV_per_atom": 0.57, "mean_states_per_eV_per_atom_in_ranges_from_the_fermi_level": {"−1.5 to 0 eV": 1.06, "−0.3 to 0 eV": 0.76, "0 to 0.3 eV": 0.7, "0 to 1.5 eV": 0.97}, "shares_at_the_fermi_level_percent": {"Nb 4d": 53, "V 3d": 22, "Rh 4d": 16, "the rest": 9}, "states_at_the_fermi_level_per_eV_per_atom_of_its_element": {"Nb 4d": 0.48, "V 3d": 1.01, "Rh 4d": 0.36}}, "structure": {"cell": {"a": 5.104, "c": 5.064}, "sites": [["Nb", "1a", 0, 0, 0], ["Nb", "4k", 0.249, 0.5, 0.2554], ["V", "1d", 0, 0, 0.5], ["Rh", "2g", 0, 0.5, 0.7533]], "relaxed_in": "r²SCAN", "starting_structure": "a calculated one from the Open Quantum Materials Database"}, "ground_state": {"method": "r²SCAN", "program": "our DFT code", "energy_above_hull_meV_per_atom": 29, "magnetic_order": "ferromagnetic", "kind_of_order_is_decided_in_this_method": false}, "notes_on_the_results": {"notes": ["Within 1.5 eV of the Fermi level the density of states, per eV and atom and averaged over about 0.1 eV, is highest (1.51) at +0.45 eV. It stays above half of that from +0.18 to +1.28 eV. Within 1.5 eV of the Fermi level it is lowest (0.49) at the upper end of that range.", "The remaining notes are on the crystal's structure and ground state.", "The magnetic order is undecided, since the lowest states are too close to rank with confidence."]}, "run_times": {"this_property": ["Our DFT code, r²SCAN single point with density of states, 2 runs (8 atoms, 13×13×13 k-mesh for the density of states, spin-polarised): 65 s (7×7×7 k-mesh) and 1.7 min (11×11×11 k-mesh) on 16 vCPUs (AMD EPYC)."]}}